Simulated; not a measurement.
{"formula": "YMnCuGe2", "space_group": "I-4m2", "property": "electric field gradients and quadrupole couplings", "method": {"name": "r²SCAN", "program": "dft", "known_error": "In our tests on 74 crystals, none a known magnet or with a U, 83 quadrupole couplings lay typically 10% from the measured ones, but small ones can be far off, and in four salts with nearly degenerate d orbitals Fe's Mössbauer splittings were mostly 1.6 to 3 times too large."}, "notes": ["The gradients are for atoms at rest. Vzz is the tensor's principal value of largest size. A coupling is the size of eQVzz/h, for the isotope's tabulated quadrupole moment Q (Stone, IAEA, INDC(NDS)-0833, 2021).", "The gradients are those of the magnetic state, whose order, uneven filling of the orbitals or slight distortion can give a site a gradient or an asymmetry that the structure's symmetry forbids. Where it makes a site's atoms differ, the largest is given. An NQR line leaves out the hyperfine field of that order, which would split it.", "The remaining notes are on the crystal's structure and ground state.", "r²SCAN can give a metal moments that are too large, or that the real one lacks, and can choose the wrong order."], "caution": "Some of these results are doubtful; see the notes after them.", "structure": {"cell": {"a": 4.053, "c": 10.621}, "sites": [["Y", "2a", 0, 0, 0], ["Mn", "2c", 0, 0.5, 0.25], ["Cu", "2d", 0, 0.5, 0.75], ["Ge", "4e", 0, 0, 0.3829]], "relaxed_in": "r²SCAN", "starting_structure": "a calculated one from the Alexandria database"}, "values": {"sites": {"Y": {"Vzz_1e21_V_per_m2": 0.31, "asymmetry": 0.0}, "Mn": {"Vzz_1e21_V_per_m2": -1.86, "asymmetry": 0.0, "isotope": "55Mn", "quadrupole_coupling_size_MHz": 14.9, "highest_NQR_line_MHz": 4.46}, "Cu": {"Vzz_1e21_V_per_m2": 0.64, "asymmetry": 0.0, "Vzz_axis": "along c", "isotope": "63Cu", "quadrupole_coupling_size_MHz": 3.41, "highest_NQR_line_MHz": 1.7}, "Ge": {"Vzz_1e21_V_per_m2": -7.1, "asymmetry": 1.0, "isotope": "73Ge", "quadrupole_coupling_size_MHz": 33.7, "highest_NQR_line_MHz": 5.13}}}, "ground_state": {"method": "r²SCAN", "program": "dft", "energy_above_hull_meV_per_atom": 16, "magnetic_order": "ferromagnetic"}, "notes_on_the_results": {"notes": ["By Löwdin's projections, Cu's d orbitals hold 9.71 electrons, and dxy + dx²−y² − (dxz + dyz)/2 − dz² is 0.00, with z along the axis of Vzz. These counts move charge from anions to cations, so they compare only between sites with like neighbours, and to about 0.03 electron. A positive imbalance makes Vzz more positive, but uneven p orbitals, which aren't counted, often outweigh it.", "At Y, Mn and Ge, a coarser mesh of k-points may change the gradient by up to a quarter, or by 0.04 × 10²¹ V/m² where it is small.", "Where the asymmetry is near 1, Vzz's sign and axis say little."]}, "run_times": {"this_property": ["r²SCAN single point with electric field gradients (5 atoms, 4,608 k-points, spin-polarised): 61 s on 16 vCPUs (AMD EPYC).", "r²SCAN single point with electric field gradients (5 atoms, 2,048 k-points, spin-polarised): 1.8 min on 4 vCPUs (AMD EPYC).", "r²SCAN single point (5 atoms, 972 k-points, spin-polarised): 62 s on 4 vCPUs (AMD EPYC).", "Together these used 27 vCPU-minutes."]}}